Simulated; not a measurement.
{"series": "Wet etching of Ge(GeH₃)F₂–H, with 3 further water molecules", "what_changes": "the etchant", "about": "These values are gathered from the members' own records, and the series may have further members that aren't given here. A pair of members is compared in the methods that have both. The methods disagree on it if two put it in opposite orders, each by more than any stated margin, and it's otherwise too close to tell if one is within that margin. Signs are counted likewise. A percentage is null where the mean size is within the margin. Agreement between methods doesn't show that they're right.", "quantities": [{"quantity": "the free-energy barrier at 25 °C, in kJ/mol, as the largest rise from the separate reactants, their complex or an intermediate", "methods_and_checks": ["Each cluster is a free molecule, whose name gives the bond that breaks after a dash, or as atoms 1 and 2 of its SMILES, and one step's rate isn't a film's etch rate. The functionals' values are def2-TZVPD single points by PySCF 2.15.1, in SMD water unless another continuum is named, on B3LYP-D4's structures, which a learned potential proposed, and with B3LYP-D4's vibrations. Any CCSD(T) is Psi4 1.11's DLPNO, with MP2's correction to the basis limit and ωB97M-V's solvation. The separate reactants are the cluster alone, and the etchant with its waters, each at 1 mol/L but for water, which is pure. Every method's barrier is along the path whose top is the lowest found by ωB97M-V, though it may start from a minimum beside that path, and every method's highest free energy is on that same path, which needn't be the lowest by the other methods. These calculations missed their check against measurements. ωB97M-V's barriers are 13 kJ/mol (17%) off on average for molecules in water, and order 49 of 53 clearly different pairs rightly, but its differences are about as far off as the measured ones are large. Against films' etch rates it's 27 kJ/mol (30%) off for Si, Ge and their compounds, and 44 (54%) too low for metals' oxides. It orders only 24 of 35 clear pairs of films rightly, and wrongly makes nitride faster than silica in dilute HF, and Ge slower than Si in H₂O₂.", {"for": ["H₂O₂, as an oxidant", "HO₂⁻, as an oxidant", "peracetic acid, as an oxidant"], "about": "In our oxidations by peroxides, ωB97M-V is on average 14 kJ/mol (about 12% of the barrier) above CCSD(T) at 100 highest saddles whose O–O is over 1.7 Å, by up to 49, but on average level with it at 292 shorter ones. So a barrier with a long O–O is probably too high, and its choice between two mechanisms with unlike O–O lengths is unreliable."}, {"for": ["H₂O₂, as an oxidant", "HO₂⁻, as an oxidant", "peracetic acid, as an oxidant"], "about": "The products' complex is the lowest oxidised form that was found, which may lie further steps beyond the last saddle."}], "members": [{"member": "HF", "note": "Associative.", "ωB97M-V": 116.8, "PBE0-D3(BJ)": 109.8, "r²SCAN-D4": 90.8, "LC-ωPBE-D3(BJ)": 124.4, "ωB97M-V in C-PCM": 118.8}, {"member": "F⁻", "note": "Associative.", "ωB97M-V": 142.5, "PBE0-D3(BJ)": 134.6, "r²SCAN-D4": 108.0, "LC-ωPBE-D3(BJ)": 148.5, "ωB97M-V in C-PCM": 128.7}, {"member": "HF₂⁻", "note": "Associative.", "ωB97M-V": 118.2, "PBE0-D3(BJ)": 112.6, "r²SCAN-D4": 81.4, "LC-ωPBE-D3(BJ)": 128.6, "ωB97M-V in C-PCM": 104.5}, {"member": "H₂O₂, as an oxidant", "note": "Oxidation in several steps. Its record lists a doubt.", "ωB97M-V": 134.0, "PBE0-D3(BJ)": 118.5, "r²SCAN-D4": 87.5, "LC-ωPBE-D3(BJ)": 155.4, "ωB97M-V in C-PCM": 135.8}, {"member": "HO₂⁻, as an oxidant", "note": "Oxidation in several steps.", "ωB97M-V": 124.8, "PBE0-D3(BJ)": 103.7, "LC-ωPBE-D3(BJ)": 147.1, "ωB97M-V in C-PCM": 127.4}, {"member": "peracetic acid, as an oxidant", "note": "Oxidation in several steps.", "ωB97M-V": 126.8, "PBE0-D3(BJ)": 105.7, "r²SCAN-D4": 68.6, "LC-ωPBE-D3(BJ)": 147.0, "ωB97M-V in C-PCM": 131.1}]}, {"quantity": "the path's highest free energy above the separate reactants at 25 °C, in kJ/mol", "methods_and_checks": ["Each cluster is a free molecule, whose name gives the bond that breaks after a dash, or as atoms 1 and 2 of its SMILES, and one step's rate isn't a film's etch rate. The functionals' values are def2-TZVPD single points by PySCF 2.15.1, in SMD water unless another continuum is named, on B3LYP-D4's structures, which a learned potential proposed, and with B3LYP-D4's vibrations. Any CCSD(T) is Psi4 1.11's DLPNO, with MP2's correction to the basis limit and ωB97M-V's solvation. The separate reactants are the cluster alone, and the etchant with its waters, each at 1 mol/L but for water, which is pure. Every method's barrier is along the path whose top is the lowest found by ωB97M-V, though it may start from a minimum beside that path, and every method's highest free energy is on that same path, which needn't be the lowest by the other methods. These calculations missed their check against measurements. ωB97M-V's barriers are 13 kJ/mol (17%) off on average for molecules in water, and order 49 of 53 clearly different pairs rightly, but its differences are about as far off as the measured ones are large. Against films' etch rates it's 27 kJ/mol (30%) off for Si, Ge and their compounds, and 44 (54%) too low for metals' oxides. It orders only 24 of 35 clear pairs of films rightly, and wrongly makes nitride faster than silica in dilute HF, and Ge slower than Si in H₂O₂.", {"for": ["H₂O₂, as an oxidant", "HO₂⁻, as an oxidant", "peracetic acid, as an oxidant"], "about": "In our oxidations by peroxides, ωB97M-V is on average 14 kJ/mol (about 12% of the barrier) above CCSD(T) at 100 highest saddles whose O–O is over 1.7 Å, by up to 49, but on average level with it at 292 shorter ones. So a barrier with a long O–O is probably too high, and its choice between two mechanisms with unlike O–O lengths is unreliable."}, {"for": ["H₂O₂, as an oxidant", "HO₂⁻, as an oxidant", "peracetic acid, as an oxidant"], "about": "The products' complex is the lowest oxidised form that was found, which may lie further steps beyond the last saddle."}], "members": [{"member": "HF", "ωB97M-V": 116.8, "PBE0-D3(BJ)": 109.8, "r²SCAN-D4": 90.8, "LC-ωPBE-D3(BJ)": 124.4, "ωB97M-V in C-PCM": 118.8}, {"member": "F⁻", "ωB97M-V": 142.5, "PBE0-D3(BJ)": 134.6, "r²SCAN-D4": 108.0, "LC-ωPBE-D3(BJ)": 148.5, "ωB97M-V in C-PCM": 128.7}, {"member": "HF₂⁻", "ωB97M-V": 118.2, "PBE0-D3(BJ)": 112.6, "r²SCAN-D4": 81.4, "LC-ωPBE-D3(BJ)": 128.6, "ωB97M-V in C-PCM": 104.5}, {"member": "H₂O₂, as an oxidant", "ωB97M-V": 134.0, "PBE0-D3(BJ)": 118.5, "r²SCAN-D4": 87.5, "LC-ωPBE-D3(BJ)": 155.4, "ωB97M-V in C-PCM": 135.8}, {"member": "HO₂⁻, as an oxidant", "ωB97M-V": 99.2, "PBE0-D3(BJ)": 83.1, "LC-ωPBE-D3(BJ)": 126.1, "ωB97M-V in C-PCM": 86.1}, {"member": "peracetic acid, as an oxidant", "ωB97M-V": 126.8, "PBE0-D3(BJ)": 105.7, "r²SCAN-D4": 68.6, "LC-ωPBE-D3(BJ)": 147.0, "ωB97M-V in C-PCM": 131.1}]}, {"quantity": "the free energy of the whole reaction with the neutral reagent, between separate molecules with no explicit water at 25 °C, in kJ/mol", "methods_and_checks": ["Each cluster is a free molecule, whose name gives the bond that breaks after a dash, or as atoms 1 and 2 of its SMILES, and one step's rate isn't a film's etch rate. The functionals' values are def2-TZVPD single points by PySCF 2.15.1, in SMD water unless another continuum is named, on B3LYP-D4's structures, which a learned potential proposed, and with B3LYP-D4's vibrations. Any CCSD(T) is Psi4 1.11's DLPNO, with MP2's correction to the basis limit and ωB97M-V's solvation. The separate reactants are the cluster alone, and the etchant with its waters, each at 1 mol/L but for water, which is pure.", "Against eight measured equilibria, ωB97M-V's net reactions are 28 kJ/mol (109%) too favourable for the four in which HF replaces a borate's OH, and 6 (47%) off on average for the rest.", {"for": ["HF"], "about": "Against the NBS tables (Wagman et al., J. Phys. Chem. Ref. Data 11, Suppl. 2, 1982), ωB97M-V in SMD hydrates a lone HF 14 kJ/mol (43%) too weakly, and a water 4 kJ/mol (16%) too strongly, which by itself makes the side with HF too high."}], "members": [{"member": "HF", "ωB97M-V": -48.3, "PBE0-D3(BJ)": -40.0, "r²SCAN-D4": -55.5, "LC-ωPBE-D3(BJ)": -41.8, "CCSD(T)": -41.8, "ωB97M-V in C-PCM": -47.1}, {"member": "H₂O₂, as an oxidant", "ωB97M-V": -386.0, "PBE0-D3(BJ)": -381.1, "r²SCAN-D4": -384.9, "LC-ωPBE-D3(BJ)": -386.0, "CCSD(T)": -397.1, "ωB97M-V in C-PCM": -380.3}, {"member": "peracetic acid, as an oxidant", "ωB97M-V": -389.4, "PBE0-D3(BJ)": -382.1, "r²SCAN-D4": -378.7, "LC-ωPBE-D3(BJ)": -390.3, "CCSD(T)": -397.7, "ωB97M-V in C-PCM": -381.7}], "agreement": {"margin": 4.0, "all methods": {"on_each_member's_sign": {"agree": 3, "disagree": 0}, "on_each_pair's_order": {"agree": 2, "disagree": 1}}, "PBE0-D3(BJ) against ωB97M-V": {"on_each_member's_sign": {"agree": 3, "disagree": 0}, "on_each_pair's_order": {"agree": 2, "disagree": 0, "too_close_to_tell": 1}, "mean_difference": 6.83, "mean_absolute_difference_as_percent_of_the_mean_size": 2.5, "mean_absolute_difference_in_changes_between_members_as_percent_of_their_mean_size": 1.0}, "r²SCAN-D4 against ωB97M-V": {"on_each_member's_sign": {"agree": 3, "disagree": 0}, "on_each_pair's_order": {"agree": 2, "disagree": 0, "too_close_to_tell": 1}, "mean_difference": 1.53, "mean_absolute_difference_as_percent_of_the_mean_size": 2.3, "mean_absolute_difference_in_changes_between_members_as_percent_of_their_mean_size": 5.2}, "LC-ωPBE-D3(BJ) against ωB97M-V": {"on_each_member's_sign": {"agree": 3, "disagree": 0}, "on_each_pair's_order": {"agree": 2, "disagree": 0, "too_close_to_tell": 1}, "mean_difference": 1.87, "mean_absolute_difference_as_percent_of_the_mean_size": 0.9, "mean_absolute_difference_in_changes_between_members_as_percent_of_their_mean_size": 2.2}, "CCSD(T) against ωB97M-V": {"on_each_member's_sign": {"agree": 3, "disagree": 0}, "on_each_pair's_order": {"agree": 2, "disagree": 0, "too_close_to_tell": 1}, "mean_difference": -4.3, "mean_absolute_difference_as_percent_of_the_mean_size": 3.1, "mean_absolute_difference_in_changes_between_members_as_percent_of_their_mean_size": 5.2}, "ωB97M-V in C-PCM against ωB97M-V": {"on_each_member's_sign": {"agree": 3, "disagree": 0}, "on_each_pair's_order": {"agree": 2, "disagree": 0, "too_close_to_tell": 1}, "mean_difference": 4.87, "mean_absolute_difference_as_percent_of_the_mean_size": 1.8, "mean_absolute_difference_in_changes_between_members_as_percent_of_their_mean_size": 1.9}}}]}